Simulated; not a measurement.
{"formula": "LaCrO3", "space_group": "Pnma", "property": "surface energy and band edges", "of": {"face": "(1 0 0)", "termination": "2 O, with La at 1.09 Å beneath it as cut"}, "method": {"name": "r²SCAN+U (U = 1 eV on Cr) on a slab, with HSE06 for the band edges that are marked so", "program": "dft", "known_error": "Magnets with a gap are untested, and on ten faces of other crystals ionisation energies were on average 0.8 eV too low in r²SCAN and 0.4 eV off in HSE06, and up to 1.7 and 1.1 too low. No slab in those tests had a U."}, "notes": ["The slab was started in the crystal's magnetic order, and no other was tried at the face.", "The band edges are the crystal's own, and leave out the face's states in the gap.", "The moments are sizes, for each element's outermost atoms, however deep those lie. Each is within a sphere whose radius is about 0.4 of its atom's shortest bond, so a change in that bond at the face changes the value by that alone.", "The cut breaks 18.6 La–O (2.59 to 2.96 Å) and 9.3 Cr–O (1.98 Å) bonds per nm², for the two new faces together.", "With a U, the d or f electrons at a face may have several states, and no other was sought.", "The slab is bare and stoichiometric. A learned potential (PET-OMat) chose its cut and starting positions, from which r²SCAN+U relaxed it, with its middle held. A reconstruction may have been missed.", "The remaining notes are on the crystal's structure and ground state.", "In our tests on oxides, the gap in r²SCAN with a U missed measured ones by 0.5 eV on average, and was about as often too wide as too narrow.", "r²SCAN+U can choose the wrong magnetic order, or give one to a crystal that really has none."], "values": {"surface_energy_J_per_m2": 1.59, "ionisation_energy_eV": 5.36, "electron_affinity_eV": 2.43, "ionisation_energy_hse06_eV": 6.22, "electron_affinity_hse06_eV": 1.82, "gap_at_face_eV": 2.14, "filled_surface_states_above_valence_top_eV": 0.2, "empty_surface_states_below_conduction_bottom_eV": 0.59, "tensile_surface_stress_averaged_over_directions_N_per_m": 0.7, "outer_atoms_move_out_from_slab_middle_A": {"O": -0.27}, "moment_within_spheres_of_topmost_atoms_μB": {"Cr": 2.26}, "their_moment_within_spheres_in_the_crystal_μB": {"Cr": 2.37}}, "structure": {"cell": {"a": 5.498, "b": 7.776, "c": 5.518}, "sites": [["La", "4c", 0.0242, 0.25, 0.4949], ["Cr", "4a", 0, 0, 0], ["O", "4c", 0.4902, 0.25, 0.5687], ["O", "8d", 0.222, 0.5366, 0.7223]], "relaxed_in": "r²SCAN+U (U = 1 eV on Cr)", "starting_structure": "a measured one from the Crystallography Open Database", "slab": {"atoms": 60, "thickness_A": 16.5, "surface_cell": {"a": 5.52, "b": 7.78, "gamma": 90.0}}}, "ground_state": {"method": "r²SCAN+U", "program": "dft", "energy_above_hull_meV_per_atom": 0, "magnetic_order": "antiferromagnetic"}, "run_times": {"this_property": ["The learned potential PET-OMat, first guess at the structure, which DFT may not use (20 atoms): 9 s on 4 vCPUs (Intel Xeon).", "The learned potential PET-OMat, screening and relaxations of candidate slabs, 3 runs (at most 96 atoms): from 86 s (1 face) to 4.2 min (12 faces) on 16 vCPUs, summing to 7.1 min.", "r²SCAN+U relaxation in a fixed cell, 6 runs (spin-polarised, cell with vacuum): from 41 s (40 atoms, 9 k-points, 5 steps) to 4.2 min (120 atoms, 6 k-points, 7 steps) on 16 vCPUs (AMD EPYC), summing to 10 min.", "r²SCAN+U single point, 11 runs (spin-polarised): from 14 s (20 atoms, 60 k-points) to 2.1 min (120 atoms, 6 k-points, cell with vacuum) on 16 vCPUs (AMD EPYC), summing to 8.9 min.", "r²SCAN+U single point (20 atoms, 54 k-points, spin-polarised): 42 s on 4 vCPUs (AMD EPYC).", "r²SCAN+U single point with band energies, 3 runs (spin-polarised, cell with vacuum): from 2.5 min (60 atoms, 12 k-points, bands at 22 k-points) to 5.7 min (120 atoms, 6 k-points, bands at 17 k-points) on 16 vCPUs (AMD EPYC), summing to 11 min.", "r²SCAN+U single point with band energies (20 atoms, 32 k-points, bands at 1 k-point, spin-polarised): 21 s on 4 vCPUs (AMD EPYC).", "HSE06 single point with band energies (20 atoms, 32 k-points, bands at 3 k-points, spin-polarised): 66 s on 16 vCPUs (AMD EPYC).", "HSE06 single point, 3 runs (spin-polarised, cell with vacuum): from 2.5 min (40 atoms, 6 k-points) to 6.8 min (80 atoms, 4 k-points) on 16 vCPUs (AMD EPYC), summing to 12 min.", "Together these used 13 vCPU-hours.", "These runs were for 3 cuts of its faces together."]}}